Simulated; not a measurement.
{"formula": "Ba2HgO2At2", "space_group": "C2/m", "property": "effective masses", "method": {"name": "r²SCAN+rVV10 without spin–orbit coupling or phonons, as the bare bands' conductivity masses, averaged over each edge's carriers at 300 K", "program": "The DFT code and BoltzTraP2 26.3.1", "known_error": "Without spin–orbit coupling, masses in compounds of Tl, Pb, Bi, Po or At can be far off, and in our tests on two lead chalcogenides were about four times the measured ones or more."}, "notes": ["A carrier's mass is the harmonic mean over directions.", "The distance to the next band is the least at one k-point, among the states within 0.1 eV of the edge.", "Spin–orbit coupling on its heavy atoms can change the masses markedly.", "Coordinates of k are in the reciprocal axes of the conventional cell.", "The remaining notes are on the crystal's structure and ground state.", "Nearly all the compounds of At from which the hull is built are copies of like elements' compounds, so a missing competing phase is likelier than usual.", "Spin–orbit coupling, left out unless a result names it, is strong in At. In our r²SCAN tests it raised four astatides' formation energies by 0.2 eV per At atom, lowered KAtF₄'s by as much, and narrowed the astatides' gaps by up to 0.9 eV.", "The gap in r²SCAN+rVV10 is typically 20 to 30% too narrow, by our tests.", "With spin–orbit coupling a gap in r²SCAN+rVV10 is usually too narrow, so it needn't be nearer the real one than the gap without."], "structure": {"cell": {"a": 12.586, "b": 4.457, "c": 8.971, "beta": 123.84}, "sites": [["Ba", "4i", 0.2028, 0, 0.7849], ["Hg", "2a", 0, 0, 0], ["O", "4i", 0.1803, 0, 0.0597], ["At", "4i", 0.4242, 0, 0.6423]], "relaxed_in": "r²SCAN+rVV10", "starting_structure": "a guess, made by putting other elements into another crystal's structure, with its cell estimated from like compounds, by learned potentials and a fit to DFT's volumes"}, "values": {"electron_mass_mₑ": 0.39, "electron_masses_by_direction_mₑ": {"at 8° from a": 0.36, "at 8° from the normal to the ab plane": 0.38, "along b": 0.44}, "electron_density_of_states_mass_mₑ": 0.38, "effective_density_of_conduction_states_at_300_K_per_cm3": 5.8e+18, "conduction_bottom_at": "Γ", "distance_to_the_next_conduction_band_eV": 1.33, "hole_mass_mₑ": 1.0, "hole_masses_by_direction_mₑ": {"along b": 0.68, "at 8° from [10−1]": 0.98, "at 15° from [101]": 2.1}, "hole_density_of_states_mass_mₑ": 1.9, "effective_density_of_valence_states_at_300_K_per_cm3": 6.6e+19, "valence_top_at": "near k = (0.99, 0.13, −0.49)", "distance_to_the_next_valence_band_eV": 0.05}, "ground_state": {"method": "r²SCAN+rVV10", "program": "dft", "energy_above_hull_meV_per_atom": 0, "magnetic_order": "none"}, "run_times": {"this_property": ["r²SCAN+rVV10 single point with band energies, 3 runs (7 atoms, 48 k-points): from 23 s (bands at 1 k-point) to 29 s (bands at 25 k-points) on 4 vCPUs (Intel Xeon), summing to 81 s.", "r²SCAN+rVV10 single point with band energies, 4 runs (7 atoms, 48 k-points): from 23 s (bands at 283 k-points) to 38 s (bands at 320 k-points) on 16 vCPUs (Intel Xeon), summing to 1.9 min.", "BoltzTraP2, band interpolation and Boltzmann transport (7 atoms, 4 bands, 593 irreducible k-points): 28 s on 4 vCPUs (AMD EPYC).", "Together these used 37 vCPU-minutes."]}}